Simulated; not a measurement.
{"step": "Al(CH3CH(CH2)CH3)Cl* → AlCl* + CH3CH(CH2)CH3*", "abbreviations": {"CH3CH(CH2)CH3": "isobutyl, C4H9"}, "face": "Al₃Ta(110)", "about": "Part of a network of reactions for the thermal atomic layer deposition of Al3Ta on itself. The slab was cut from the crystal at rev-vdW-DF2's lattice (a = 3.846, c = 8.550 Å), and is 8.1 Å thick, with its lowest 57% of atoms held and Al outermost. In rev-vdW-DF2 it had the lowest surface energy of 23 endings of 9 low-index faces that aren't polar, each in its smallest cell, at chemical potentials midway between those of the film's equilibria with its two neighbouring solids. In rev-vdW-DF2's tests of this slab with Cl, CO and an adatom, a finer k-mesh than the energies' moved an energy of adsorption by up to 0.01 eV (0.7%), a wider cell (where the site was the same) by 0.01 eV (0.6%), and more held layers by 0.04 eV (2.3%), where the percentages are of those energies' mean size.", "method": "Plane-wave PAW DFT in our DFT code. rev-vdW-DF2 made the structures and vibrations, from starts that learned potentials proposed, and r²SCAN+rVV10, optB88-vdW and RPBE are single points on those structures. optB88-vdW is close kin to rev-vdW-DF2, so their agreement shows little, and RPBE has no dispersion, so it binds large fragments too weakly. A star marks what is adsorbed. Each fragment is alone in its cell on a clean face, where a film that grows is crowded and rough. Energies are electronic, with no zero-point energy unless they say so. The slab is Al66Ta18, with its lowest 48 atoms held, in a cell of 1.40 nm² by 27.5 Å, with a dipole correction. Its k-mesh is 2×2 shifted for structures and 3×3 for energies, which are extrapolated from a Gaussian smearing of 0.2 eV. Each energy had a search for lower electronic states. rev-vdW-DF2's also tested for a magnet, and the other methods have spin only where it found one. Wavenumbers are with the slab held still, so by the reduced mass the stretch of a bond to one of its atoms is too low, by up to about half where that atom is much the lighter. Reactants and products are each at their lowest found, and apart, from runs that aren't among those timed here. Atoms count as bonded within 1.22 times the sum of their covalent radii plus 0.1 Å, and hollows of different stacking aren't told apart.", "search": "The learned potential PET-MAD began 18 scans and 40 guesses with the bonds half made, and refined the lowest, which it also tried at 24 other places. Another learned potential climbed from 32 copies of the lowest tops. DFT tried 4 of the lowest paths, and a lower one may exist. Moves between sites and conformers are taken to be faster than the step. One calculator jumped between all these structures, which is the likely cause of any warning on its trajectory's energy.", "known_errors": ["Against 15 barriers of small molecules on Ru, Rh, Ir and NiAl, derived from measurements (three are those of functionals that match molecular beams, one of them RPBE), the mean absolute error was 0.41 eV (46% of the mean size) in rev-vdW-DF2, 0.50 (55%) in r²SCAN+rVV10, 0.35 (39%) in optB88-vdW and 0.16 (18%) in RPBE. On average rev-vdW-DF2 put the 7 from the gas 0.56 eV (77%) too low, the 5 splittings on the surface 0.29 eV (31%) too low and the 3 recombinations 0.28 eV (22%) too high. In rev-vdW-DF2, 29 differences between them of over 0.2 eV (0.87 on average) were 58% off, and 86% had the right sign. So rev-vdW-DF2 missed our pass mark (0.2 eV and 25%, with differences under 50% off and 85% right in sign). RPBE met it. Trends between faces are barely tested. No measured case had a halogen, a precursor or a large ligand, or was on Mo or a silicide.", "In all 26 whole reactions that were checked against tabulated enthalpies (of metal halides, carbonyls and RuO₄), all four methods put the way from the gaseous precursor to the film too far uphill, by a mean 1.6 to 1.9 eV a molecule (47% to 57% of the mean size). Their spread doesn't show this error, and how it's shared among the steps is unknown.", "A random 162 steps were searched again on PET-MAD alone, about three times as hard and from another seed. In rev-vdW-DF2 its top was over 0.1 eV lower (about 14% of a typical barrier) in 24, and that much higher in 11. Only 10 of the lower ones were converged saddles that lead to the products, and those were at most 0.5 eV lower.", "As a test of the program alone, VASP made r²SCAN+rVV10 single points on the same structures for 1099 steps of smaller fragments without spin. Its barriers differed from our DFT code's by a mean 0.004 eV (0.6% of their mean size), and by at most 0.03."], "outcome": "On the lowest proposed path DFT found no saddle, and its products relaxed straight back to the reactants. The path may rise further, so the barrier is a lower bound for it. The top is no stationary point: DFT relaxed it with its reacting coordinates held where PET-MAD's path was highest, and with springs on any other bond within the adsorbate that was about to part.", "top_above_the_reactants_eV": {"rev-vdW-DF2": 0.62, "r²SCAN+rVV10": 0.66, "optB88-vdW": 0.62, "RPBE": 0.66, "range": "0.04 eV, 6% of their mean size (0.04 eV without RPBE)"}, "reaction_energy_eV": {"rev-vdW-DF2": 0.67, "r²SCAN+rVV10": 0.79, "optB88-vdW": 0.64, "RPBE": 0.59, "range": "0.20 eV, 30% of their mean size (0.15 eV without RPBE)", "signs": "agree"}, "rates": {"about": "By transition-state theory, at kT/h over the highest in free energy of the top and the two sides, with no tunnelling, diffusion or count of equivalent paths. Where two fragments meet, a constant is per site, and is to be multiplied by both coverages. The adsorbate's atoms vibrate harmonically on a rigid slab, with imaginary modes and those under 50 cm⁻¹ raised to that, which understates the entropy of what is loosely bound.", "°C": [200, 300, 400], "forward": {"rev-vdW-DF2_zero_point_change_to_the_top_eV": -0.01, "rev-vdW-DF2_prefactor_over_the_top_at_300_°C_per_s": "2.3e+12", "log10_rate_constant_per_s": {"rev-vdW-DF2": [5.8, 6.9, 7.8], "r²SCAN+rVV10": [4.8, 6.3, 7.4], "optB88-vdW": [5.9, 7.0, 7.8], "RPBE": [5.4, 6.6, 7.5], "range": [1.1, 0.7, 0.4], "range_without_RPBE": [1.1, 0.7, 0.4]}}, "backward": {"rev-vdW-DF2_zero_point_change_to_the_top_eV": -0.01, "rev-vdW-DF2_prefactor_over_the_top_at_300_°C_per_s": "1.4e+12", "log10_rate_constant_per_s": {"rev-vdW-DF2": [12.7, 12.6, 12.5], "r²SCAN+rVV10": [13.0, 13.1, 13.1], "optB88-vdW": [12.4, 12.4, 12.4], "RPBE": [11.4, 11.5, 11.6], "range": [1.6, 1.6, 1.5], "range_without_RPBE": [0.6, 0.7, 0.7]}}}, "in_rev-vdW-DF2": {"apart": {"Al(CH3CH(CH2)CH3)Cl*": "Al to 4 Al and 1 Ta; Cl to 1 Al", "AlCl*": "Al to 4 Al and 1 Ta", "CH3CH(CH2)CH3*": "C to 1 Al"}, "along_the_path": {"before": {"eV_against_the_top_on_the_structures_mesh": -0.56, "parting_Al1–C2_Å": 1.99, "bonded": "Al to 4 Al and 1 Ta; Cl to 1 Al"}, "top": {"eV_against_the_top_on_the_structures_mesh": 0.0, "parting_Al1–C2_Å": 2.99, "bonded": "Al to 4 Al and 1 Ta; C to 1 Al"}}, "at_the_top": {"bonds_to_the_slab_Å": {"Al1–Ta(s)": [2.55], "Al1–Al(s)": [2.8, 2.86, 2.95, 3.05], "C2–Al(s)": [2.06]}, "own_bonds_Å": {"C2–C5": 1.54, "C5–C7": 1.53, "C5–C11": 1.53, "Al1–Cl15": 2.12}, "bader_charge_e": -0.7, "bader_charges_e": {"Al1": 0.86, "C2": -0.67, "C5": 0.08, "C7": 0.02, "C11": 0.01, "Cl15": -0.8}, "work_function_eV": {"clean": 4.01, "with_it": 4.18}, "d_band_centre_of_the_bonded_atoms_when_clean_eV": 0.47, "largest_move_of_a_slab_atom_Å": 0.37, "wavenumbers_cm-1": "31 39 48 64 86 93 114 123 158 198 228 230 269 365 400 528 531 596 802 897 927 941 976 1037 1142 1148 1179 1283 1304 1339 1361 1384 1421 1432 1444 1450 2848 2854 2890 2906 2931 2967 2989 2994 3012", "structure_Å": "Al1 0.00 0.00 1.30; C2 -1.78 -2.14 2.40; H3 -1.97 -1.10 2.75; H4 -2.75 -2.64 2.57; C5 -0.72 -2.80 3.30; H6 0.27 -2.36 3.07; C7 -1.02 -2.54 4.78; H8 -1.99 -2.97 5.06; H9 -1.05 -1.46 4.99; H10 -0.25 -2.99 5.42; C11 -0.62 -4.30 3.03; H12 -1.59 -4.79 3.19; H13 -0.31 -4.50 1.99; H14 0.12 -4.78 3.69; Cl15 0.55 0.56 3.27; Ta(s) -0.23 0.04 -1.24; Al(s) -1.63 2.22 -0.01; Al(s) 1.17 -2.18 -0.01; Al(s) 1.16 2.25 -0.04; Al(s) -1.65 -2.25 0.34"}}, "notes": ["In rev-vdW-DF2, r²SCAN+rVV10 the top lies below the reactants or the products, so the barrier is only the rise to the higher of those."], "run_times": ["a search for a fragment's poses with the learned potential PET-MAD (99 atoms): 615 s on 16 vCPUs (Intel Xeon).", "a search for a step's saddles with the learned potential PET-MAD (99 atoms): 1,097 s on 16 vCPUs (Intel Xeon).", "rev-vdW-DF2 search for a saddle and its ends in our DFT code, with the learned potential PET-MAD choosing the steps, 2 runs (99 atoms): 282 to 3,200 s each on 16 vCPUs (AMD EPYC, Intel Xeon).", "rev-vdW-DF2 relaxation of a slab in our DFT code (84 atoms): 35 s on 16 vCPUs (AMD EPYC).", "rev-vdW-DF2 single point on a slab in our DFT code, with a search for lower electronic states, 3 runs (84 to 99 atoms): 17 to 498 s each on 16 vCPUs (AMD EPYC, Intel Xeon).", "r²SCAN+rVV10 single point on a slab in our DFT code, with a search for lower electronic states, 2 runs (84 to 99 atoms): 101 to 229 s each on 16 vCPUs (AMD EPYC).", "optB88-vdW single point on a slab in our DFT code, with a search for lower electronic states, 2 runs (84 to 99 atoms): 38 to 94 s each on 16 vCPUs (AMD EPYC, Intel Xeon).", "RPBE single point on a slab in our DFT code, with a search for lower electronic states, 2 runs (84 to 99 atoms): 43 to 65 s each on 16 vCPUs (AMD EPYC, Intel Xeon).", "searches for saddles and their ends with a learned potential, and not DFT (99 atoms): 52 s on one shared H100.", "rev-vdW-DF2 force constants of an adsorbate by finite differences in our DFT code, 3 runs (99 atoms): 486 to 1,428 s each on 16 vCPUs (AMD EPYC, Intel Xeon)."]}